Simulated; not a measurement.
{"formula": "ScHf5Rh6", "space_group": "Cmmm", "property": "plasma frequency and Fermi velocity", "method": {"name": "r²SCAN", "program": "The DFT code and BoltzTraP2 26.3.1", "known_error": "In our tests on 28 metals, its plasma frequencies missed the measured ones by 13% in the median and were mostly too high, most of all in the magnets Fe and FeSn, at 1.7 and 2.6 times the measured."}, "notes": ["BoltzTraP2 interpolated the bands from 8961 irreducible k-points. The sums over the Fermi surface are at 300 K, without spin–orbit coupling. The plasma frequency is Drude's, unscreened. All electrons are taken to have one mean free path λ, which isn't calculated. Correlations that make electrons heavier are left out."], "structure": {"cell": {"a": 4.551, "b": 13.654, "c": 6.621}, "sites": [["Sc", "2a", 0, 0, 0], ["Hf", "2d", 0, 0, 0.5], ["Hf", "4i", 0, 0.3347, 0], ["Hf", "4j", 0, 0.3336, 0.5], ["Rh", "4l", 0, 0.5, 0.254], ["Rh", "8n", 0, 0.1686, 0.2503]], "relaxed_in": "r²SCAN", "starting_structure": "a calculated one from the Alexandria database"}, "values": {"plasma_frequency_eV": 6.0, "rms_fermi_velocity_1e5_m_per_s": 5.3, "resistivity_times_mean_free_path_1e-16_ohm_m2": 7.6, "lowest_plasma_frequency_eV": 5.68, "highest_plasma_frequency_eV": 6.57, "resistivity_times_mean_free_path_along_best_axis_1e-16_ohm_m2": 6.56, "resistivity_times_mean_free_path_along_worst_axis_1e-16_ohm_m2": 8.31}, "ground_state": {"method": "r²SCAN", "program": "dft", "energy_above_hull_meV_per_atom": 53, "magnetic_order": "none"}, "notes_on_the_results": {"notes": ["The plasma frequency is 6.57 eV along c, 5.70 along a and 5.68 along b, with a root mean square of 6.00. On their own k-mesh, these sums have 0.84 states per eV and atom at the Fermi level.", "The resistivity times λ is 6.56 × 10⁻¹⁶ Ω m² along c, 8.21 along a and 8.31 along b, with a harmonic mean of 7.60."]}, "run_times": {"this_property": ["r²SCAN single point with band energies, 24 runs (12 atoms, 192 k-points): from 10 s (bands at 72 k-points) to 86 s (bands at 896 k-points) on 16 vCPUs, summing to 16 min.", "BoltzTraP2, band interpolation and Boltzmann transport, 4 runs (12 atoms): from 4 s (10 bands, 72 irreducible k-points) to 10 s (11 bands, 1,134 irreducible k-points) on 4 vCPUs (AMD EPYC), summing to 27 s.", "BoltzTraP2, band interpolation and Boltzmann transport, 2 runs (12 atoms, 11 bands): 42 s (3,210 irreducible k-points) and 4.7 min (8,961 irreducible k-points) on 32 vCPUs (AMD EPYC).", "Together these used 7.1 vCPU-hours."]}}